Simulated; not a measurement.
{"property": "binding of a point defect to a dislocation", "host": "GaAs", "host_structure": "zinc-blende", "dislocation": "Frank partial of vacancy type", "burgers_vector": "1/3⟨111⟩, 3.27 Å long", "line": "⟨110⟩", "fault_plane": "{111}", "core": "As core", "form": "a bonding that the learned potential proposed, split or spread over 10 Å", "defect": "Ga in place of As", "series": ["Substitutes for As, and its vacancy, at the Frank partial of vacancy type (As core) in GaAs, by defect", "Ga in place of As at the dislocations of GaAs, by dislocation"], "definition": "The defect's energy in the perfect crystal less that at its best place found at the core, each over the same cell without it, so that a positive value means attraction. The defect is defined by the atoms added and removed, and may take any shape. The main value has the Fermi level 58% of the way up each method's own gap, which is about as near to the middle as the clean cores stay neutral in both r²SCAN and HSE06, and on each side the charge that HSE06 makes stable there, among those found. The cores' own bands keep their filling.", "cell": "A periodic cell of 616 atoms, 16.0 Å long along the line, has two straight dislocations of opposite sign, joined by a ribbon of intrinsic stacking fault. Each lies 18 Å from the nearest other, and the cell was strained to cancel its mean stress, except along the line. The two cores are chemically unlike, and can carry opposite charges, which shifts each one's electrostatic potential. One dislocation takes the defect.", "method": "Plane-wave PAW DFT in our DFT code, at 0 K, with no vibrations or spin–orbit coupling. Every run has a cutoff of 330 eV (the middle of its fade, and below the program's default for many elements), with our DFT code's larger frozen core for As, and Gaussian smearing of 0.01 eV. r²SCAN relaxed the structures, at its own lattice. The values in HSE06 and a dielectric-dependent r²SCAN hybrid (8.6% exact exchange, which is 1/ε∞ in r²SCAN) are single points on those. Each supercell's energy follows our DFT code's search for lower electronic states, magnetic ones included. The reference is a perfect supercell of 576 atoms with the same length along the line. Forces are under 0.02 eV/Å, at the k-point (¼, ¼, ¼). Charged cells have Kumagai and Oba's correction, with r²SCAN's static permittivity (a mean of 13.7), and the two cells are aligned by the potential at the atoms farthest from the cores. A charge counts only where our own test finds its carriers bound to the defect, and not spread through the cell or along a core. A carrier that only a hybrid's own relaxation would trap is missed.", "search": "At the core the learned potential PET-MAD made 69 relaxations, from unlike sites and from random leaps. At each charge of the main search another learned potential relaxed 49 starts. DFT relaxed 70 structures: the lowest of those and some sites picked for their strain or bonding, and at other charges its own lowest and some with a bond opened, and some in or beside the form in which the clean core traps a pair of carriers. The perfect crystal was searched likewise, with 15 in DFT.", "known_errors": "This kind of calculation missed its small check against measurements. In Si, r²SCAN binds neutral O 44% and neutral B 90% more strongly than measured, and neutral Au 53% more weakly, though measurements average over sites. A weaker check of sites, mostly against images of nitride alloys, passed with 9 of 10: in eight cases in GaN, AlN and diamond (four from one experiment) r²SCAN puts the solute on the observed side of the core, as its size alone would, and in GaN it picks the dislocation that gathers more Al, but not the one that gathers more Mg. Binding energies in other hosts, and the charge levels, are unchecked. In 15 repeats, a cell with 1.8 times the atoms changed r²SCAN's binding by 0.025 eV (3%) on average, and by up to 0.08 eV (20%) for a charged dopant in GaAs. In 5, a longer line changed it by 0.016 eV (1%) on average. In 29 random cases, two searches from different seeds, one twice as wide and neither with exchanges of atoms, gave main values within 0.05 eV in 25. For a vacancy and an interstitial in SiC they differed by 0.6 and 0.7 eV (19 and 66%). In 6 cases the energy at some charge differed by over 0.1 eV, so the other charges and the levels are less sure. On 67 bindings in 14 semiconductors, r²SCAN in VASP differed by 0.024 eV (2%) on average, and at most by 0.18 eV (43%), for Cu in InP. That leaves out five in which VASP ended in another spin state, and those in which it gave no value. In 58 tests of r²SCAN, PBEsol and RPBE on small cells, these settings gave forces within 0.5% of those at 600 eV with the default cores.", "doubts": ["Some of these results are doubtful; see the notes after them."], "charge": {"at_the_core": 0, "in_the_perfect_crystal": -2}, "binding_energy_eV": {"r²SCAN": 1.97, "HSE06": 2.09, "dielectric-dependent r²SCAN hybrid": 1.99}, "agreement": "All find attraction. They span 0.12 eV, or 6% of their mean size.", "by_charge": {"+3": {"r²SCAN at the core": "3 Ga + 1 As at 2.43–2.56 Å, 1.0 μB, but not stable while the clean core is neutral, so the core itself may hold these carriers", "r²SCAN in the perfect crystal": "not calculated"}, "+2": {"r²SCAN at the core": "3 Ga + 1 As at 2.39–2.55 Å, 0.0 μB, but not stable while the clean core is neutral, so the core itself may hold these carriers", "r²SCAN in the perfect crystal": "4 Ga at 2.40–2.53 Å, 0.0 μB, and metastable, as freeing carriers to a band gains 0.10 eV"}, "+1": {"r²SCAN at the core": "3 Ga + 1 As at 2.42–2.57 Å, 1.0 μB, but not stable while the clean core is neutral, so the core itself may hold these carriers", "r²SCAN in the perfect crystal": "4 Ga at 2.42–2.57 Å, 1.0 μB"}, "0": {"r²SCAN at the core": "3 Ga + 1 As at 2.38–2.57 Å, 0.0 μB", "r²SCAN in the perfect crystal": "4 Ga at 2.40–2.49 Å, 0.0 μB", "binding_eV": {"r²SCAN": 2.35, "HSE06": 2.61}}, "−1": {"r²SCAN at the core": "3 Ga + 1 As at 2.37–2.58 Å, 1.0 μB", "r²SCAN in the perfect crystal": "4 Ga at 2.38–2.52 Å, 1.0 μB", "binding_eV": {"r²SCAN": 1.58}}, "−2": {"r²SCAN at the core": "3 Ga + 1 As at 2.38–2.58 Å, 0.0 μB", "r²SCAN in the perfect crystal": "4 Ga at 2.36 Å, 0.0 μB", "binding_eV": {"r²SCAN": 1.58, "HSE06": 1.61}}, "−3": {"r²SCAN at the core": "3 Ga + 2 As at 2.42–2.73 Å, 1.0 μB, but not stable while the clean core is neutral, so the core itself may hold these carriers", "r²SCAN in the perfect crystal": "not calculated"}}, "charge_levels": {"about": "Transitions between the charges that count, in eV above the perfect crystal's valence edge, so with no shallow, hydrogen-like ones. HSE06 has only the charges that r²SCAN makes stable, or nearly so, in or near its gap, at the core or in the crystal. The core's are given only within the window in which the clean core stays neutral, as judged by the clean array's bands and by opening or forming a bond to trap two carriers, with like trials of one. Here it's narrowed by a deeper trap, which separate runs found by relaxing a guest's charged form without the guest.", "r²SCAN": {"crystal's_gap": 0.96, "in_the_perfect_crystal": {"+1/0": 0.05, "0/−1": 0.21, "−1/−2": 0.52}, "window": [0.5, 0.77], "at_the_core": "none found", "binding_eV_with_the_Fermi_level_at_the_window's_ends": [2.05, 1.58]}, "HSE06": {"crystal's_gap": 1.36, "in_the_perfect_crystal": {"+1/0": 0.13, "0/−1": 0.33, "−1/−2": 0.73}, "window": [0.74, 1.06], "at_the_core": "none found", "binding_eV_with_the_Fermi_level_at_the_window's_ends": [2.19, 1.61]}}, "by_place": {"about": "r²SCAN's binding at each unlike place that it relaxed, with the charge 0 there and in the perfect crystal.", "columns": ["x from the core's middle (Å)", "y", "the clean site's volume (% over the crystal's)", "nearest atoms", "binding (eV)"], "rows": [[-0.9, 5.1, -2.9, "3 Ga + 1 As at 2.38–2.57 Å", 2.35], [0.0, 2.1, -2.3, "3 Ga + 1 As at 2.38–2.52 Å", 2.29], [-1.0, 5.1, -2.9, "3 Ga + 1 As at 2.36–2.54 Å", 2.25], [1.2, -1.1, 12.4, "3 Ga + 1 As at 2.41–2.47 Å", 2.2], [0.1, 2.4, -2.3, "3 Ga + 2 As at 2.42–2.84 Å", 2.11], [-1.0, 5.2, -2.9, "3 Ga + 1 As at 2.39–2.63 Å", 2.0], [0.2, 1.8, 13.4, "3 Ga + 1 As at 2.39–2.72 Å", 1.97], [0.1, 2.2, -2.3, "3 Ga + 2 As at 2.42–2.74 Å", 1.94], [-1.7, 7.2, 0.9, "3 Ga + 1 As at 2.37–2.52 Å", 1.91], [-0.9, 5.1, -2.9, "3 Ga + 1 As at 2.39–2.55 Å", 1.9], [1.5, -1.1, 12.4, "2 Ga + 2 As at 2.36–2.76 Å", 1.86], [0.1, 2.0, -2.3, "3 Ga + 1 As at 2.38–2.49 Å", 1.86], [-3.0, -0.2, 13.5, "4 Ga at 2.40–2.43 Å", 1.74], [-0.8, 5.3, -2.9, "2 Ga + 1 As at 2.40–2.48 Å", 1.73], [-0.6, 4.1, 4.0, "3 Ga + 1 As at 2.35–2.51 Å", 1.73], [0.1, 1.6, 13.4, "4 Ga at 2.36–2.43 Å", 1.61], [-4.0, 3.2, 6.5, "4 Ga at 2.40–2.43 Å", 1.46], [-3.2, -0.2, 13.5, "3 Ga at 2.43–2.47 Å", 1.01], [3.7, 2.0, -6.0, "4 Ga at 2.36–2.56 Å", 0.44], [-9.5, -9.7, 0.1, "4 Ga at 2.38–2.55 Å", 0.07, "between the dislocations"]]}, "structures_in_r²SCAN": {"about": "Of the main states. Atoms are given in Å from the guest, with z along the line, and at the core y normal to {111}. The crystal's nearest neighbours are 2.45 Å apart. A Löwdin charge depends on its basis, and suits only a comparison of the two places.", "clean_core": {"period_ang": 8.02, "in_8.02_ang_of_line": {"rings_of_3_4_5_or_7_atoms": {"5": 7, "7": 7}, "atoms_without_their_four_usual_neighbours": {"As bonded to 1 As and 2 Ga": 1, "As bonded to 1 As and 3 Ga": 5, "As bonded to 3 Ga": 1}}, "shortest_and_longest_bonds_ang": {"Ga–As": [2.4, 2.64], "As–As": [2.52, 2.53]}, "least_and_greatest_bond_angle_deg": [88, 135]}, "at_the_core": {"ang_from_the_core's_middle": 5.1, "side": "away from the extra half-plane (stretched)", "clean_site's_Voronoi_volume_percent_over_the_crystal's": -2.9, "clean_site's_neighbours": {"Ga": 4}, "electron's_potential_energy_at_the_clean_site_over_the_far_atoms'_eV": 0.15, "nearest_atoms": "3 Ga + 1 As at 2.38–2.57 Å", "ang_off_its_site": 1.07, "host_atoms_that_moved_over_0.3_bonds": 5, "Lowdin_charge_e": -0.15, "moment_added_to_the_cell_muB": 0.0, "atoms": ["Ga 0.00 0.00 0.00", "Ga -0.56 -1.62 -1.65", "Ga 2.25 0.68 0.53", "Ga -0.83 -1.12 2.05", "As -0.73 2.13 -1.25", "Ga -2.01 2.71 0.70", "As 3.45 -0.15 -1.43", "As -0.75 2.35 2.88", "As 0.96 -3.57 -1.34", "As -3.08 -1.94 -1.50", "As -0.07 0.19 3.99", "As 2.48 3.09 0.64", "As 0.75 -3.02 2.58", "As 0.33 -1.05 -3.90", "Ga 1.21 3.65 -1.34", "Ga 2.33 0.47 -3.50", "As 3.47 -0.07 2.50", "Ga -4.23 -1.01 0.54", "Ga 3.27 -2.57 -1.38"]}, "in_the_perfect_crystal": {"nearest_atoms": "4 Ga at 2.36 Å", "ang_off_its_site": 0.0, "host_atoms_that_moved_over_0.3_bonds": 0, "Lowdin_charge_e": -0.35, "moment_added_to_the_cell_muB": 0.0, "charge_correction_eV": 0.21, "atoms": ["Ga 0.00 0.00 0.00", "Ga -1.12 0.79 1.93", "Ga -1.11 0.79 -1.93", "Ga 0.00 -2.36 0.00", "Ga 2.23 0.79 0.00", "As -0.02 0.01 4.01", "As -0.02 0.01 -4.01", "As -2.30 -3.29 0.00", "As 2.34 3.27 0.00", "As 3.49 0.01 1.99", "As -3.47 0.01 -2.03", "As 1.15 -3.30 1.99", "As -1.17 3.27 2.03", "As 1.15 -3.30 -1.99", "As -3.47 0.01 2.03", "As 3.49 0.01 -1.99", "As -1.17 3.27 -2.03"]}}, "notes_on_the_results": {"doubts": ["With the guest replaced by As again, the dislocation relaxed up to 0.67 eV below the clean cell in r²SCAN. In every method such a fall is taken off the binding of each state whose core has changed in that way, which for the main one is 0.37 eV in r²SCAN, 0.44 eV in HSE06 and 0.40 eV in the dielectric-dependent r²SCAN hybrid. A state that is only about halfway there is unsure by the whole fall, and a level includes any difference between its two charges' falls."]}, "run_times": ["r²SCAN relaxation of the host alone in the dipole's cell, with a search for lower electronic states, in our DFT code (616 atoms): 56 s on one H200.", "a search of a defect's sites and shapes, with the learned potential PET-MAD, 2 runs (576 to 616 atoms): 210 to 379 s each on 16 vCPUs (AMD EPYC, Intel Xeon).", "r²SCAN relaxation of the defect in the dipole's cell, with a search for lower electronic states, in our DFT code, 70 runs (616 atoms): 57 to 341 s each on one H100.", "relaxations with a learned potential, and not DFT, 12 runs (576 to 616 atoms): 7 to 13 s each on one shared H100.", "r²SCAN relaxation of the host after the guest has left, in the dipole's cell, with a search for lower electronic states, in our DFT code, 15 runs (616 atoms): 59 to 116 s each on one H100.", "HSE06 single point of the defect in the dipole's cell, with a search for lower electronic states, in our DFT code, 6 runs (616 atoms): 115 to 136 s each on one H100.", "HSE06 single point of the host alone in the dipole's cell, with a search for lower electronic states, in our DFT code (616 atoms): 108 s on one H200.", "HSE06 single point of the host after the guest has left, in the dipole's cell, with a search for lower electronic states, in our DFT code, 2 runs (616 atoms): 127 to 130 s each on one H100.", "r²SCAN relaxation of carriers that the clean core traps, in the dipole's cell, with a search for lower electronic states, in our DFT code, 2 runs (616 atoms): 76 to 83 s each on one H200.", "HSE06 single point of carriers that the clean core traps, in the dipole's cell, with a search for lower electronic states, in our DFT code (616 atoms): 102 s on one H200.", "r²SCAN relaxation of carriers that the clean core traps, in the dipole's cell, with a search for lower electronic states, in our DFT code, 6 runs (616 atoms): 65 to 167 s each on one H100.", "HSE06 single point of carriers that the clean core traps, in the dipole's cell, with a search for lower electronic states, in our DFT code, 2 runs (616 atoms): 119 to 142 s each on one H100.", "dielectric-dependent r²SCAN hybrid single point of the defect in the dipole's cell, with a search for lower electronic states, in our DFT code (616 atoms): 156 s on one H100.", "dielectric-dependent r²SCAN hybrid single point of the host alone in the dipole's cell, with a search for lower electronic states, in our DFT code (616 atoms): 134 s on one H200.", "dielectric-dependent r²SCAN hybrid single point of the host after the guest has left, in the dipole's cell, with a search for lower electronic states, in our DFT code (616 atoms): 157 s on one H100.", "r²SCAN relaxation of the host alone in the perfect supercell, with a search for lower electronic states, in our DFT code (576 atoms): 41 s on one H100.", "r²SCAN relaxation of the defect in the perfect supercell, with a search for lower electronic states, in our DFT code, 9 runs (576 atoms): 51 to 236 s each on one H200.", "r²SCAN relaxation of the defect in the perfect supercell, with a search for lower electronic states, in our DFT code, 6 runs (576 atoms): 48 to 174 s each on one H100.", "HSE06 single point of the defect in the perfect supercell, with a search for lower electronic states, in our DFT code, 4 runs (576 atoms): 88 to 1,352 s each on one H200.", "HSE06 single point of the host alone in the perfect supercell, with a search for lower electronic states, in our DFT code (576 atoms): 87 s on one H200.", "HSE06 single point of the defect in the perfect supercell, with a search for lower electronic states, in our DFT code (576 atoms): 174 s on one H100.", "dielectric-dependent r²SCAN hybrid single point of the defect in the perfect supercell, with a search for lower electronic states, in our DFT code (576 atoms): 126 s on one H100.", "dielectric-dependent r²SCAN hybrid single point of the host alone in the perfect supercell, with a search for lower electronic states, in our DFT code (576 atoms): 114 s on one H200."]}